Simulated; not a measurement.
{"formula": "AgInTeSe", "space_group": "Cc", "property": "self-trapping of a carrier as a small polaron", "of": {"carrier": "hole"}, "method": {"name": "r²SCAN+rVV10 supercell at one k-point, searched from several distortions in PBEsol, with the carrier's self-interaction avoided by taking its energy from an orbital of the distorted, neutral cell and its forces from a run with a twentieth of it", "program": "VASP 6.6.1, with our DFT code for the permittivities", "known_error": "In 34 cases in oxides and halides, of which only three were free holes, it agreed with measurement on whether a carrier traps itself."}, "notes": ["A starting distortion around a single atom was calculated for Ag, Te and Se, and for no other element.", "The values leave out spin–orbit coupling.", "The remaining notes are on the crystal's structure and ground state.", "r²SCAN+rVV10 puts Cu's and Ag's filled d levels too high, so such a compound's gap is typically 0.6 to 1.1 eV too narrow, and can close.", "With spin–orbit coupling a gap in r²SCAN+rVV10 is usually too narrow, so it needn't be nearer the real one than the gap without."], "values": {"trapping_energy_eV": 0.0}, "structure": {"cell": {"a": 8.888, "b": 8.899, "c": 7.527, "beta": 125.23}, "sites": [["Ag", "4a", 0, 0.1396, 0], ["In", "4a", 0.0198, 0.383, 0.4984], ["Te", "4a", 0.135, 0.1214, 0.7482], ["Se", "4a", 0.1362, 0.3796, 0.2495]], "relaxed_in": "r²SCAN+rVV10", "starting_structure": "a calculated one from the Open Quantum Materials Database"}, "ground_state": {"method": "r²SCAN+rVV10", "program": "our DFT code", "energy_above_hull_meV_per_atom": 7, "magnetic_order": "none"}, "notes_on_the_results": {"notes": ["The supercell has 48 atoms, and its images lie 11.7 Å apart. In that cell, at one mean-value k-point, away from Γ, VASP relaxed five starting distortions with PBEsol, in which none bound the hole, and then the likeliest of them with r²SCAN+rVV10. In r²SCAN+rVV10, at that k-point, the undistorted cell's highest filled orbital is 34% on Ag, 30% on Te and 30% on Se, counting only what lies within spheres about the atoms.", "No self-trapped hole was found. From the likeliest starting structure it spread too far to count as localised in both functionals, even when the forces that it exerts on the atoms were artificially increased. So the trapping energy is given as 0. A large polaron, wider than the cell, isn't ruled out."]}, "run_times": {"this_property": ["Our DFT code, r²SCAN single point, 2 runs (8 atoms): 12 s (36 k-points) and 30 s (180 k-points) on 4 vCPUs (AMD EPYC).", "Our DFT code, r²SCAN single point with band energies (8 atoms, 100 k-points, bands at 146 k-points): 18 s on 16 vCPUs (AMD EPYC).", "Our DFT code, r²SCAN single point with band energies (8 atoms, 100 k-points, bands at 5 k-points): 19 s on 4 vCPUs (AMD EPYC).", "Our DFT code, r²SCAN DFPT permittivity and Born charges with their ground state (8 atoms, 32 k-points): 2.3 min on 16 vCPUs (AMD EPYC).", "Our DFT code, r²SCAN DFPT Γ-point phonons with their ground state (8 atoms, 32 k-points): 12 min on 16 vCPUs (AMD EPYC)."]}}